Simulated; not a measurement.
{"formula": "Y12Ni5Bi", "space_group": "Immm", "property": "plasma frequency and Fermi velocity", "method": {"name": "r²SCAN", "program": "The DFT code and BoltzTraP2 26.3.1", "known_error": "In our tests on 28 metals, its plasma frequencies missed the measured ones by 13% in the median and were mostly too high, most of all in the magnets Fe and FeSn, at 1.7 and 2.6 times the measured."}, "notes": ["BoltzTraP2 interpolated the bands from 1530 irreducible k-points. The sums over the Fermi surface are at 300 K, without spin–orbit coupling. The plasma frequency is Drude's, unscreened. All electrons are taken to have one mean free path λ, which isn't calculated. Correlations that make electrons heavier are left out.", "These are the figures of the magnetic order that is given, and can change much with that order."], "caution": "The crystal's structure or ground state is in some doubt; see the notes after the results.", "values": {"plasma_frequency_eV": 1.61, "rms_fermi_velocity_1e5_m_per_s": 1.69, "resistivity_times_mean_free_path_1e-16_ohm_m2": 35.8, "lowest_plasma_frequency_eV": 1.47, "highest_plasma_frequency_eV": 1.74, "resistivity_times_mean_free_path_along_best_axis_1e-16_ohm_m2": 31.0, "resistivity_times_mean_free_path_along_worst_axis_1e-16_ohm_m2": 40.9, "spin_polarisation_of_current_percent": 5}, "structure": {"cell": {"a": 9.41, "b": 9.713, "c": 9.944}, "sites": [["Y", "8l", 0, 0.1944, 0.2021], ["Y", "8m", 0.3076, 0, 0.3214], ["Y", "8n", 0.2982, 0.1788, 0], ["Ni", "2a", 0, 0, 0], ["Ni", "4g", 0, 0.3698, 0], ["Ni", "4j", 0.5, 0, 0.1247], ["Bi", "2c", 0.5, 0.5, 0]], "relaxed_in": "r²SCAN", "starting_structure": "a calculated one from the Alexandria database"}, "ground_state": {"method": "r²SCAN", "program": "dft", "energy_above_hull_meV_per_atom": 1, "magnetic_order": "ferromagnetic", "kind_of_order_is_decided_in_this_method": false}, "notes_on_the_results": {"notes": ["The plasma frequency is 1.74 eV along c, 1.60 along a and 1.47 along b, with a root mean square of 1.61.", "The resistivity times λ is 31.0 × 10⁻¹⁶ Ω m² along c, 37.0 along a and 40.9 along b, with a harmonic mean of 35.8.", "The mean plasma frequency is 1.16 eV for the majority spin and 1.11 eV for the minority spin, which add in squares. In these sums the two spins have 0.44 and 0.43 states per eV and atom, with root-mean-square velocities of 1.72 and 1.66 × 10⁵ m/s. With one relaxation time, the current's spin polarisation is 5%, in favour of the majority spin.", "The remaining notes are on the crystal's structure and ground state.", "The magnetic order is undecided, since the lowest states are too close to rank with confidence. DFT often gives a metal weak moments that the real one lacks, so this one's may not be real."]}, "run_times": {"this_property": ["r²SCAN single point with band energies, 13 runs (18 atoms, 192 k-points, spin-polarised): from 52 s (bands at 38 k-points) to 4.9 min (bands at 382 k-points) on 16 vCPUs, summing to 40 min.", "BoltzTraP2, band interpolation and Boltzmann transport, 5 runs (18 atoms): from 3 s (17 bands, 38 irreducible k-points) to 16 s (18 bands, 1,530 irreducible k-points) on 4 vCPUs (Intel Xeon), summing to 32 s.", "Together these used 11 vCPU-hours."]}}